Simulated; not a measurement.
{"material": "Pnma Ni₃B(010) on Fd-3m LaNi₂(111)", "family": "joints between two conductors", "design": {"substrate": "LaNi2", "film": "Ni3B", "fit": 1}, "method": "One abrupt interface between two stoichiometric slabs in vacuum, at 0 K, with the film strained to the substrate. Indices are on the axes of each space group's standard setting. Each crystal was relaxed beforehand in r²SCAN+rVV10 in VASP. The learned potential PET-MAD ranked its faces and endings, and with D3 chose the arrangement, and but for magnetic metals and some other magnets set the film's thinning and inner displacements and each slab's far face, which DFT holds as they are. r²SCAN+rVV10 in our DFT code (PAW, 480 eV, dipole correction) relaxed up to 6 Å on each side of the interface, and the same atoms of each slab alone, for up to three pairs of endings. The values are those of the pair with the highest work of separation less the cost of its two cuts, which is the potential's less what the bare slabs gain in DFT.", "check_against_measurements": {"summary": "The works were compared with published values for 30 pairs. The 6 pairs of solid elements, whose values rest on estimated surface energies, were 0.27 J/m² off (root mean square), but the 24 of a metal on a carbide, nitride or boride, mostly measured as liquid drops and then raised by 28% (the median by which the solid metals' calculated surface energies exceed their liquids' measured surface tensions), were 1.3 J/m² too high on average, and their differences hardly beat predicting none (1.15 against 1.26 J/m²). The work functions of 41 faces, nearly all of elements, were 0.31 eV off, and 0.11 eV too low on average. Works between other compounds, and the distance, are unchecked. About a fifth of the library was added after this comparison: most of its magnets, ordered alloys and semimetals, every crystal of over 24 atoms, and those with Pr, Nd or a noble gas.", "properties": {"work of separation": {"bar": "missed, with an error in a change of 1.18 J/m², against a bar of 0.45 and 1.44 for predicting no change", "least_change_taken_as_resolved": "1.45 J/m²"}, "contact potential": {"bar": "missed, with an error in a change of 0.41 eV, against a bar of 0.30 and 0.82 for predicting no change", "least_change_taken_as_resolved": "0.45 eV"}}}, "warnings": ["Nothing tests how far the two crystals would react in time, or whether this interface could be grown. Other faces, endings or oxygen contents can give very different values."], "caution": "Some of these results are doubtful; see the notes after them.", "substrate": {"formula": "LaNi2", "space_group": "Fd-3m", "lattice_lengths_A": [7.277, 7.277, 7.277], "face": "(111)", "cells_in_the_ending": 1, "outer_planes_before_relaxing": "La, Ni₃ at 1.6 Å", "on_the_relaxed_bare_face": "each element's outermost atom lies at a depth of 0.0 Å for La and 1.6 Å for Ni", "bare_work_function_eV": 2.44}, "film": {"formula": "Ni3B", "space_group": "Pnma", "lattice_lengths_A": [5.139, 6.54, 4.328], "face": "(010)", "cells_in_the_ending": 1, "outer_planes_before_relaxing": "Ni₂, Ni₂ at 0.8 Å, Ni₂B₂ at 2.0 Å", "on_the_relaxed_bare_face": "each element's outermost atom lies at a depth of 0.0 Å for Ni and 1.8 Å for B", "note": "The lattice lengths are the unstrained crystal's, and the bare levels the strained film's.", "bare_work_function_eV": 4.88}, "fit": "2 cells of Ni₃B(010) on 2 of LaNi₂(111), with [100] along [10-1], in 45.9 Å² and 100 atoms; the film is strained by +3.0% and +0.1% in the plane and −1.2% along its normal", "values": {"work_of_separation_J_per_m2": 4.01, "shortest_distance_across_A": 2.32, "contact_potential_eV": 2.43}, "standard_errors": {"work_of_separation_J_per_m2": 0.17, "contact_potential_eV": 0.73, "shortest_distance_across_A": 0.05}, "definitions": {"work_of_separation_J_per_m2": "The energy to part the interface into two relaxed slabs, with the film still strained.", "shortest_distance_across_A": "The shortest distance between an atom of the substrate and one of the film.", "contact_potential_eV": "The film's work function less the substrate's, on the bare faces that join.", "standard_errors": "Rough allowances for tied endings, a field in a slab, charge in r²SCAN's bands or a semimetal's gap on the k-mesh. They aren't statistical, and leave out the method's own error."}, "search": ["the learned potential PET-MAD, with D3's dispersion, relaxed 48 placings of 6 pairs of endings, and has a work of separation of 4.19 J/m² for this one", "LaNi₂ ends, before relaxing and in one cell of its face, in La, Ni₃ at 1.6 Å", "Ni₃B ends, before relaxing and in one cell of its face, in Ni₂, Ni₂ at 0.8 Å, Ni₂B₂ at 2.0 Å"], "other_endings": ["in the same DFT with LaNi₂ ending in Ni, La at 0.5 Å, Ni₃ at 2.1 Å and Ni₃B ending in Ni₂, Ni₂B₂ at 1.2 Å, Ni₂ at 2.5 Å, which ranks 0.17 J/m² behind: contact potential +0.98 eV and work of separation 3.67 J/m², with a bare work function of 3.40 eV for LaNi₂, a bare work function of 4.38 eV for Ni₃B and B–Ni nearest across (its joined cell's furthest atom, of Ni, moved 0.52 Å)", "in the same DFT with Ni₃B ending in Ni₂, Ni₂B₂ at 1.2 Å, Ni₂ at 2.5 Å, which ranks 0.18 J/m² behind: contact potential +1.93 eV and work of separation 3.66 J/m², with a bare work function of 4.38 eV for Ni₃B and Ni–Ni nearest across (its joined cell's furthest atom, of Ni, moved 1.26 Å; less sure, for a rearranged joined cell and the start of a reaction or of mixing)", "another pair of endings ties with the first, in this ranking or in the potential's alone, so its values could have come first"], "bonding": "shortest distance across 2.32 Å (Ni–Ni, the film's atom first); contacts within 1.17 times their covalent radii and 0.7 Å of both atoms' shortest: Ni–Ni 21.8 per nm² at 2.32–2.78 Å, Ni–La 41.4 per nm² at 2.65–3.40 Å, B–La 4.4 per nm² at 3.18–3.20 Å", "structure": {"cell_A": [[5.145, 0.0, 0.0], [0.0, 8.912, 0.0], [0.0, 0.0, 38.4]], "symbols": "Ni La Ni Ni Ni La Ni La Ni Ni Ni La Ni La Ni Ni Ni La Ni La Ni Ni Ni La Ni La Ni Ni Ni La Ni La Ni Ni Ni La Ni Ni B B Ni Ni Ni Ni Ni Ni B B Ni Ni Ni Ni Ni Ni B B Ni Ni Ni Ni Ni Ni B B Ni Ni Ni Ni Ni Ni B B Ni Ni Ni Ni Ni Ni B B Ni Ni Ni Ni Ni Ni B B Ni Ni Ni Ni Ni Ni B B Ni Ni Ni Ni", "substrate_atoms": 36, "positions_from_the_learned_potential_A": [[0.01, 2.98, 7.02], [2.58, 1.48, 6.94], [3.81, 3.74, 8.78], [1.34, 3.74, 8.78], [0.01, 1.42, 8.77], [2.58, 1.48, 10.23], [0.0, 8.91, 10.87], [0.0, 2.96, 11.32], [3.86, 0.74, 12.9], [1.29, 0.74, 12.9], [2.57, 2.97, 12.9], [0.01, 2.98, 14.45], [2.58, 1.49, 14.89], [0.01, 8.91, 15.67], [1.36, 2.18, 17.0], [3.84, 2.21, 16.95], [5.08, 4.54, 17.09], [2.34, 4.45, 19.01], [2.58, 7.43, 7.02], [0.0, 5.94, 6.94], [1.24, 8.19, 8.78], [3.92, 8.2, 8.78], [2.58, 5.88, 8.77], [0.01, 5.93, 10.23], [2.58, 4.45, 10.87], [2.58, 7.42, 11.32], [1.29, 5.2, 12.9], [3.86, 5.2, 12.9], [5.15, 7.43, 12.9], [2.58, 7.4, 14.46], [5.13, 5.94, 14.97], [2.56, 4.45, 15.68], [3.86, 6.66, 17.09], [1.24, 6.67, 17.06], [2.59, 0.05, 16.91], [0.08, 8.84, 19.08], [0.25, 7.24, 31.46], [2.82, 6.21, 31.46], [3.62, 3.53, 31.32], [1.04, 5.46, 31.32], [2.03, 4.06, 30.41], [4.6, 4.93, 30.41], [3.9, 7.15, 29.46], [1.33, 6.3, 29.46], [0.56, 3.98, 28.3], [3.13, 5.01, 28.31], [2.37, 7.61, 28.26], [4.94, 5.84, 28.26], [1.35, 6.3, 27.07], [3.92, 7.14, 27.07], [4.63, 4.92, 26.27], [2.06, 4.08, 26.27], [0.27, 7.26, 25.05], [2.84, 6.21, 25.05], [3.6, 3.63, 25.05], [1.02, 5.37, 25.05], [2.05, 4.08, 23.84], [4.63, 4.91, 23.84], [3.95, 7.13, 23.08], [1.34, 6.29, 23.05], [0.57, 4.03, 21.79], [3.14, 4.98, 21.81], [2.37, 7.63, 21.97], [4.97, 5.88, 21.8], [1.36, 6.54, 20.64], [3.81, 7.11, 20.71], [4.77, 5.06, 19.75], [2.57, 7.65, 18.82], [0.25, 2.78, 31.46], [2.82, 1.75, 31.46], [3.62, 7.99, 31.32], [1.04, 1.01, 31.32], [2.03, 8.52, 30.41], [4.6, 0.48, 30.41], [3.9, 2.69, 29.46], [1.33, 1.84, 29.46], [0.56, 8.44, 28.3], [3.13, 0.56, 28.31], [2.37, 3.15, 28.26], [4.94, 1.39, 28.26], [1.35, 1.85, 27.07], [3.92, 2.68, 27.07], [4.63, 0.46, 26.27], [2.06, 8.54, 26.27], [0.27, 2.81, 25.05], [2.84, 1.75, 25.05], [3.6, 8.09, 25.05], [1.02, 0.92, 25.05], [2.09, 8.55, 23.83], [4.6, 0.48, 23.84], [3.92, 2.69, 23.07], [1.34, 1.84, 23.06], [0.52, 8.48, 21.87], [3.12, 0.52, 21.59], [2.36, 3.15, 21.92], [4.93, 1.4, 21.89], [1.29, 2.0, 20.66], [3.9, 2.67, 20.7], [5.12, 2.88, 18.76], [2.77, 1.32, 18.94]], "relaxed_positions_A": [[0.01, 2.98, 7.02], [2.58, 1.48, 6.94], [3.81, 3.74, 8.78], [1.34, 3.74, 8.78], [0.01, 1.42, 8.77], [2.58, 1.48, 10.23], [0.0, 8.91, 10.87], [0.0, 2.96, 11.32], [3.86, 0.74, 12.9], [1.29, 0.74, 12.9], [2.57, 2.97, 12.9], [0.03, 2.98, 14.47], [2.58, 1.48, 14.92], [-0.01, 8.91, 15.67], [1.35, 2.17, 17.04], [3.81, 2.18, 16.96], [5.1, 4.53, 17.11], [2.29, 4.43, 19.04], [2.58, 7.43, 7.02], [0.0, 5.94, 6.94], [1.24, 8.19, 8.78], [3.92, 8.2, 8.78], [2.58, 5.88, 8.77], [0.01, 5.93, 10.23], [2.58, 4.45, 10.87], [2.58, 7.42, 11.32], [1.29, 5.2, 12.9], [3.86, 5.2, 12.9], [5.15, 7.43, 12.9], [2.57, 7.4, 14.47], [5.15, 5.93, 14.97], [2.6, 4.45, 15.68], [3.91, 6.64, 17.08], [1.26, 6.66, 17.03], [2.57, 0.04, 16.99], [0.12, 8.82, 19.12], [0.25, 7.26, 31.54], [2.82, 6.23, 31.54], [3.61, 3.55, 31.4], [1.04, 5.48, 31.4], [2.02, 4.08, 30.49], [4.6, 4.95, 30.49], [3.9, 7.17, 29.54], [1.33, 6.32, 29.54], [0.55, 4.0, 28.38], [3.13, 5.04, 28.38], [2.37, 7.63, 28.34], [4.94, 5.86, 28.34], [1.35, 6.33, 27.14], [3.91, 7.16, 27.14], [4.62, 4.94, 26.35], [2.05, 4.11, 26.35], [0.27, 7.29, 25.13], [2.84, 6.23, 25.13], [3.6, 3.65, 25.13], [1.02, 5.39, 25.13], [2.06, 4.11, 23.91], [4.64, 4.92, 23.91], [3.92, 7.13, 23.16], [1.33, 6.33, 23.13], [0.58, 4.08, 21.84], [3.13, 5.01, 21.87], [2.35, 7.68, 22.04], [4.95, 5.92, 21.85], [1.36, 6.54, 20.72], [3.79, 7.15, 20.78], [4.73, 5.11, 19.8], [2.61, 7.49, 18.82], [0.25, 2.8, 31.54], [2.82, 1.77, 31.54], [3.61, 8.01, 31.4], [1.04, 1.03, 31.4], [2.02, 8.54, 30.49], [4.6, 0.5, 30.49], [3.9, 2.72, 29.54], [1.33, 1.86, 29.54], [0.55, 8.46, 28.38], [3.13, 0.58, 28.38], [2.37, 3.17, 28.34], [4.94, 1.41, 28.34], [1.35, 1.87, 27.14], [3.91, 2.71, 27.14], [4.62, 0.49, 26.35], [2.05, 8.56, 26.35], [0.27, 2.83, 25.13], [2.84, 1.77, 25.13], [3.6, 8.11, 25.13], [1.02, 0.94, 25.13], [2.09, 8.61, 23.9], [4.61, 0.49, 23.91], [3.91, 2.69, 23.14], [1.32, 1.89, 23.13], [0.49, 8.47, 21.96], [3.09, 0.57, 21.64], [2.36, 3.17, 21.97], [4.92, 1.41, 21.93], [1.29, 2.01, 20.73], [3.95, 2.73, 20.77], [5.06, 2.87, 18.79], [2.82, 1.37, 19.01]], "largest_force_eV_per_A": 0.019}, "notes_on_the_results": {"warnings": ["The joined cell has rearranged, moving an atom of Ni in Ni₃B by 3.6 Å, and another search could end elsewhere.", "The crystals have begun to react or mix, and the values include that. These atoms have lost at least half of their shortest bonds to their own crystal, and are bonded to the other: 1 Ni of Ni₃B (from Ni to Ni)."]}, "run_times": ["structure search with the learned potential PET-MAD and D3 (100 atoms): 242 s on 16 vCPUs (Intel Xeon).", "r²SCAN+rVV10 relaxation of a slab in our DFT code, 4 runs (64 to 100 atoms): 46 to 234 s each on 16 vCPUs (AMD EPYC, Intel Xeon).", "r²SCAN+rVV10 single point of a slab in our DFT code, 4 runs (64 to 100 atoms): 63 to 335 s each on 16 vCPUs (AMD EPYC).", "r²SCAN+rVV10 relaxation of a slab in our DFT code, 3 runs (36 to 100 atoms): 169 to 754 s each on 16 vCPUs (AMD EPYC, Intel Xeon).", "r²SCAN+rVV10 single point of a slab in our DFT code, 3 runs (36 to 100 atoms): 174 to 852 s each on 16 vCPUs (AMD EPYC)."]}